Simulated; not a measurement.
{"formula": "Y4CuAl12", "space_group": "Im-3m", "property": "orbital make-up of the electronic states", "method": {"name": "r²SCAN, with Löwdin's projections of the states", "program": "our DFT code", "known_error": "In our tests on 61 crystals, our DFT code and VASP agreed within 0.05 eV on a centre and 1 point on a share nine times in ten, but another choice of orbitals often changes a share by 10 to 60% of itself, and typically moves a centre by 0.1 eV, or by 0.3 for an early metal's d and 0.7 for a metal's p."}, "notes": ["Our DFT code projects the states on free atoms' orbitals, made orthogonal by Löwdin's method, and our own script averages over energy, so counts and shares are approximate.", "A shell's centre is the mean energy of the middle 80% of its filled states, over all its element's atoms, and its marks are the means around their 10% and 90% points. Its count includes its share of the bonds, so a formally empty shell has one too.", "Energies are from the Fermi level, and states are counted down to −12 eV, or −17 for Y 4d and Al 3p. A shell may have gaps between its marks, so its centre is a mean and needn't be a level. Weight in a distant band can pull a mark far out, and the centre too.", "Densities of states are of both spins, and are converged to about 5%, except beside narrow peaks and in dips. Those at the Fermi level are averaged over about 0.1 eV, so beside a steep edge they take in its tail.", "The rest of the states lies in shells that aren't named, such as most elements' outer s, or in no orbital, as between the atoms. Most metals' empty p shells aren't projected on, so their neighbours' counts and shares take in part of that weight.", "The d shell of Y is wide enough to take in part of the neighbours' states, so its weight in the filled states and at the Fermi level can be too high."], "structure": {"cell": {"a": 8.598}, "sites": [["Y", "8c", 0.25, 0.25, 0.25], ["Cu", "2a", 0, 0, 0], ["Al", "12d", 0.25, 0, 0.5], ["Al", "12e", 0.2913, 0, 0]], "relaxed_in": "r²SCAN", "starting_structure": "a calculated one from the Alexandria database"}, "values": {"filled_shells": {"Y 4d": {"electrons_per_atom": 2.6, "centre_eV": -2.56, "lower_mark_eV": -5.9, "upper_mark_eV": -0.6}, "Cu 3d": {"electrons_per_atom": 9.7, "centre_eV": -4.33, "lower_mark_eV": -4.8, "upper_mark_eV": -3.5}, "Al 3p": {"electrons_per_atom": 2.1, "centre_eV": -3.45, "lower_mark_eV": -7.4, "upper_mark_eV": -1.1}}, "states_at_the_fermi_level_per_eV_per_atom": 0.31, "mean_states_per_eV_per_atom_in_ranges_from_the_fermi_level": {"−1.5 to 0 eV": 0.31, "−0.3 to 0 eV": 0.3, "0 to 0.3 eV": 0.34, "0 to 1.5 eV": 0.41}, "shares_at_the_fermi_level_percent": {"Al 3p": 42, "Y 4d": 36, "Cu 3d": 1, "the rest": 21}, "states_at_the_fermi_level_per_eV_per_atom_of_its_element": {"Y 4d": 0.48, "Cu 3d": 0.073, "Al 3p": 0.19}}, "ground_state": {"method": "r²SCAN", "program": "our DFT code", "energy_above_hull_meV_per_atom": 32, "magnetic_order": "none"}, "notes_on_the_results": {"notes": ["Within 1.5 eV of the Fermi level the density of states, per eV and atom and averaged over about 0.1 eV, is highest (0.54) at the upper end of that range. Within 1.5 eV of the Fermi level it is lowest (0.22) at −0.65 eV."]}, "run_times": {"this_property": ["Our DFT code, r²SCAN single point with density of states (17 atoms, 6×6×6 k-mesh, 11×11×11 k-mesh for the density of states): 14 s on 16 vCPUs (AMD EPYC)."]}}